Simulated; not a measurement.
{"formula": "La3Ir3O11", "space_group": "Pn-3", "property": "core-level shift in X-ray photoemission", "of": {"line": "Ir 4f", "reference": "iridium, in space group 225"}, "method": {"name": "r²SCAN without spin–orbit coupling, with a core electron lifted to the Fermi level on one atom in a supercell of 68 atoms, and the valence electrons relaxed (ΔSCF). Our own script subtracts the reference crystal's result", "program": "VASP 6.6.1", "known_error": "Our only tests on magnets were ten lines of Fe, Co, Ni, NiO, Co₃Sn₂S₂, CuBi₂O₄ and VN (to which r²SCAN gives moments), of which divalent Cu's lay 1.5 eV below the measured one, and the others from 0.7 below to 0.4 above, while in ionic oxides without moments most lines were about 1 eV too high."}, "notes": ["A positive shift is a higher binding energy than the reference's. The initial-state part is from the level's depth in the ground state, and the screening part is positive where the hole is screened less well than in the reference. Satellites, vibrations and surfaces are left out.", "The level's depth is from the crystal's own cell, and the screening part from two runs of the supercell with the same settings, with the hole and without. There the hole's atom is a species of its own, and the others may have softer PAW files.", "The reference was calculated at its measured structure.", "The remaining notes are on the crystal's structure and ground state.", "Without a U, r²SCAN can turn an insulating oxide or halide with moments into a metal.", "The magnetic orders were compared without spin–orbit coupling, which is strong on Ir, and can change which is lowest.", "r²SCAN can give a metal moments that are too large, or that the real one lacks, and can choose the wrong order."], "caution": "Some of these results are doubtful; see the notes after them.", "structure": {"origin_choice": 2, "cell": {"a": 9.501}, "sites": [["La", "4b", 0, 0, 0], ["La", "8e", 0.3863, 0.3863, 0.3863], ["Ir", "12g", 0.0926, 0.75, 0.25], ["O", "8e", 0.1444, 0.1444, 0.1444], ["O", "12f", 0.614, 0.25, 0.25], ["O", "24h", 0.042, 0.0852, 0.747]], "relaxed_in": "r²SCAN", "starting_structure": "a measured one from the Crystallography Open Database"}, "values": {"binding_energy_from_the_fermi_level_eV": 61.08, "binding_energy_shift_eV": 0.28, "initial_state_part_eV": 0.4, "screening_part_eV": -0.12, "counted_from": "the Fermi level", "reference_counted_from": "the Fermi level"}, "ground_state": {"method": "r²SCAN", "program": "our DFT code", "energy_above_hull_meV_per_atom": 0, "magnetic_order": "ferrimagnetic", "kind_of_order_is_decided_in_this_method": false}, "notes_on_the_results": {"notes": ["The spins were started in the crystal's ferrimagnetic order. The reference, iridium, is calculated with no moments allowed, so any shift includes what the moments themselves do. The calculated moment on Ir, if it is real, would split the line into a multiplet. That is left out, since the level is averaged over both spins, so a spectrum's tallest peak may lie elsewhere.", "A magnetic oxide or halide that has no gap here may be a false metal, whose orbitals can rearrange throughout the supercell once the hole lowers the symmetry, and so make the hole too cheap. A cell of 136 atoms gives the same cost within 0.1 eV, which shows no sign of such a rearrangement. It doesn't tell whether the real crystal has a gap.", "The remaining notes are on the crystal's structure and ground state.", "The magnetic order is undecided, since the lowest states are too close to rank with confidence.", "Spin–orbit coupling takes the ground state's largest spin moment from 0.44 to 0.14 μB."]}, "run_times": {"this_property": ["VASP, r²SCAN ground state with its core levels, 2 runs: 13 s (1 atom, 24×24×24 k-mesh) and 6.8 h (68 atoms, 108 k-points, spin-polarised) on 16 vCPUs (AMD EPYC).", "VASP, r²SCAN ΔSCF core-level binding energy from a ground state and a core-hole run, 3 runs: from 4.0 min (27 atoms, 4×4×4 k-mesh) to 3.2 h (136 atoms, 16 k-points, spin-polarised) on 16 vCPUs, summing to 4.2 h.", "Together these used 175 vCPU-hours.", "Its runs, timed or not, include those on its reference."]}}